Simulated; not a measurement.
{"formula": "Y6IrSe5", "space_group": "C2/m", "property": "Mössbauer parameters", "of": {"nucleus": "193Ir"}, "method": {"name": "r²SCAN", "program": "dft", "known_error": "These runs use's own PAW data, which differ from the ground state's."}, "notes": ["Spin–orbit coupling is left out, which can move the gradients at and beside Ir. In our tests it moved some heavy elements' by next to nothing, and Bi's in Bi₂Se₃ by over half."], "structure": {"cell": {"a": 7.15, "b": 12.378, "c": 7.123, "beta": 109.76}, "sites": [["Y", "4i", 0.2321, 0, 0.7621], ["Y", "8j", 0.2316, 0.1555, 0.233], ["Ir", "2a", 0, 0, 0], ["Se", "2d", 0, 0.5, 0.5], ["Se", "4g", 0, 0.3346, 0], ["Se", "4h", 0, 0.1763, 0.5]], "relaxed_in": "r²SCAN", "starting_structure": "a calculated one from the Alexandria database"}, "values": {"sites": {"Ir": {"isomer_shift_mm_per_s": 3.36, "quadrupole_splitting_mm_per_s": 2.72, "Vzz_1e21_V_per_m2": 16.9, "asymmetry": 0.52, "Vzz_axis": "at 45° to its shortest bond (to Y)"}}}, "ground_state": {"method": "r²SCAN", "program": "dft", "energy_above_hull_meV_per_atom": 0, "magnetic_order": "none"}, "notes_on_the_results": {"notes": ["The parameters are for atoms at rest. Velocities are for the γ ray of 73 keV. The splitting has the sign of eQVzz, for the ground level's tabulated quadrupole moment Q of +751 mb (Stone, IAEA, INDC(NDS)-0833, 2021).", "By Löwdin's projections in the DFT code, Ir's d orbitals hold 8.01 electrons, and dxy + dx²−y² − (dxz + dyz)/2 − dz² is −0.02, with z along the axis of Vzz. These counts move charge from anions to cations, so they compare only between sites with like neighbours, and to about 0.03 electron. A positive imbalance makes Vzz more positive, but uneven p orbitals, which aren't counted, often outweigh it.", "The isomer shift is against Ir metal, from the density at the nucleus by a straight line that is fitted to the measured shifts of 7 sites. So few sites make the known error itself unsure, and five of them are complex ions, which we calculated in salts of our own choice."]}, "run_times": {"this_property": ["r²SCAN single point with electric field gradients (12 atoms, 9×9×9 k-mesh): 53 s on 16 vCPUs (Intel Xeon).", "r²SCAN single point with electric field gradients on a coarser k-mesh as a check (12 atoms, 288 k-points): 87 s on 4 vCPUs (Intel Xeon).", "r²SCAN single point (12 atoms, 288 k-points): 20 s on 16 vCPUs (AMD EPYC).", "Together these used 25 vCPU-minutes."]}}